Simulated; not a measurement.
{"formula": "Sr2AlNbO6", "space_group": "Fm-3m", "property": "the electronic and static permittivities, Born charges and optical vibrations at Γ", "method": {"name": "the dielectric response, starting from the crystal as relaxed in r²SCAN+D4", "program": "our DFT code", "run_in": "r²SCAN+D4", "as_run": ["Our DFT code calculated the response to a field by perturbation theory in r²SCAN, and the vibrations at Γ from displacements in r²SCAN+D4, for the relaxed crystal."], "by_quantity": ["birefringence: r²SCAN, of the electrons alone, at long wavelengths; in size", "electronic permittivity: r²SCAN", "refractive index: r²SCAN, of the electrons alone, at long wavelengths"], "in_general": "Perturbation theory gives the electronic permittivity and, except in most magnets, the Born charges. Where it can't take the ground state's functional, another stands in. Harmonic vibrations give the ions' part. Against measurements, r²SCAN's electronic permittivity was typically 5% off (HSE06's 2%), at worst 31% high or 66% low, and the top frequency 3%. Across 120 crystals, r²SCAN's static permittivity was typically 4% off below 20, and 21% above. Our DFT code gives the electrons' response and force constants. A repeat uses VASP. Our own scripts take slopes where runs give only forces or Berry phases, impose symmetry and sum rules, find the modes, and apply Gonze and Lee's formulas."}, "notes": ["Our DFT code calculated the response to a field by perturbation theory in r²SCAN, and the vibrations at Γ from displacements in r²SCAN+D4, for the relaxed crystal."], "structure": {"cell": {"a": 7.772}, "sites": [["Sr", "8c", 0.25, 0.25, 0.25], ["Al", "4a", 0, 0, 0], ["Nb", "4b", 0.5, 0.5, 0.5], ["O", "24e", 0.2454, 0, 0]], "relaxed_in": "r²SCAN+D4", "starting_structure": "a calculated one from the Materials Cloud three-dimensional crystals database, as copied in the data set Massive Atomic Diversity"}, "values": {"electronic_permittivity": "4.24 (in r²SCAN)", "static_permittivity": 25.1, "refractive_index": "2.058 (in r²SCAN)", "birefringence": "0 (in r²SCAN)", "lowest_optical_vibration_at_Γ_in_cm⁻¹": 38, "highest_vibration_at_Γ_without_the_longitudinal_shift_in_cm⁻¹": 855, "highest_vibration_at_Γ_with_the_longitudinal_shift_in_cm⁻¹": 855}, "notes_on_the_results": {"notes": ["Electronic permittivity ε∞, with the ions held: 4.24. Well below the gap and above the vibrations, the mean gives a refractive index of 2.058.", "Born charges in e, as means over directions: Sr +2.55, Al +4.09, Nb +6.23, O −2.57 (principal values −3.86, −1.93 and −1.93).", "Static permittivity, with the ions free and the cell held: 25.1. Of the 20.9 that the ions add to the mean, 9.76 comes from the vibration at 153 cm⁻¹ (kinetic energy 54% Sr, 30% O and 13% Nb) and 9.36 from that at 309 cm⁻¹ (48% O and 45% Nb). The polar vibrations' mean frequency, weighted by what each adds and taken over inverse squares, is 200 cm⁻¹.", "Optical vibrations at Γ, without the longitudinal shift, in cm⁻¹: 38 (×3), 143 (×3), 153* (×3), 286 (×3), 309* (×3), 444* (×3), 465 (×3), 559 (×2), 643* (×3), 855. Those marked * are infrared-active. The lowest one's kinetic energy is 100% O, and the highest one's 100% O. With the field that a long polar wave brings, the polar vibrations reach 790 cm⁻¹ at most, so the highest frequency is still the 855 of one that isn't polar."]}, "run_times": {"this_calculation": ["Our DFT code, r²SCAN+D4 finite-difference Γ-point phonons with their ground state (10 atoms, 5×5×5 k-mesh): 18 s on 16 vCPUs (Intel Xeon).", "Our DFT code, r²SCAN DFPT permittivity and Born charges with their ground state (10 atoms, 5×5×5 k-mesh, further k-points of its own for the field's response): 7 s on 4 vCPUs (AMD EPYC).", "Together these used 5.3 vCPU-minutes."]}}